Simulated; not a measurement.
{"formula": "Ca2CuAl3", "space_group": "P6_3/mmc", "property": "electron–phonon coupling and superconductivity", "method": {"name": "Harmonic phonons and their coupling to the electrons by linear response in r²SCAN, without spin–orbit coupling, and then the isotropic Eliashberg equations, with an assumed μ* of 0.13, the conventional value (arXiv:cond-mat/9604124), which we take at the phonons' root mean square energy", "program": "dft", "known_error": "In our tests on 39 superconductors it gave 0.3 to 5.5 times the measured transition temperature, and typically 1.3 times, on 20 its λ was typically 1.5 times the value inferred from experiment, and a few metals that hardly superconduct, or don't, got transitions of up to 12 K."}, "notes": ["The mesh of phonons stands for a supercell 11 Å wide. The electrons' smearing of 0.4 eV, with which the phonons were calculated, can hide a weak charge-density wave. For the sums over the Fermi surface, the phonons and their coupling were interpolated onto a much denser mesh.", "A transition temperature of zero means that none was found down to 0.1 K."], "caution": "Some of these results are doubtful; see the notes after them.", "values": {"electron_phonon_coupling_lambda": 0.25, "lambda_by_the_element_that_moves": {"Ca": 0.08, "Cu": 0.04, "Al": 0.13}, "three_lowest_branches_share_of_lambda_percent": 11, "most_strongly_coupled_share_of_the_zone_that_gives_half_of_lambda_percent": 45, "superconducting_temperature_K": 0.0, "superconducting_temperature_at_other_mu_star_K": {"0.10": 0, "0.16": 0}, "superconducting_temperature_anisotropic_K": 0.0, "sommerfeld_coefficient_with_phonon_enhancement_mJ_per_K2_per_mol_of_formula_units": 5.9, "states_of_both_spins_at_fermi_level_per_eV_per_atom": 0.33, "plasma_energy_eV": 3.6, "root_mean_square_fermi_speed_1e6_m_per_s": 0.55, "coupling_weighted_logarithmic_mean_phonon_energy_meV": 22, "coupling_weighted_root_mean_square_phonon_energy_meV": 26, "lambda_times_mean_square_phonon_energy_meV2": 170, "phonon_energy_below_which_half_of_lambda_lies_meV": 25, "highest_phonon_energy_meV": 42}, "structure": {"cell": {"a": 5.619, "c": 8.747}, "sites": [["Ca", "4f", "1/3", "2/3", 0.0616], ["Cu", "2a", 0, 0, 0], ["Al", "6h", 0.8359, 0.6718, 0.25]], "relaxed_in": "r²SCAN", "starting_structure": "a calculated one from the Alexandria database"}, "ground_state": {"method": "r²SCAN", "program": "dft", "energy_above_hull_meV_per_atom": 9, "magnetic_order": "none"}, "notes_on_the_results": {"notes": ["With an eighth of the points on the mesh for the Fermi surface, λ comes out 1% lower. The full mesh's density of states is within 3% of the converged one. The phonons' own mesh wasn't refined."]}, "run_times": {"this_property": ["r²SCAN single point, 2 runs (12 atoms): 6 s (48 k-points) and 16 s (486 k-points) on 4 vCPUs (Intel Xeon).", "r²SCAN relaxation (12 atoms, 245 k-points, 3 steps): 10 s on 16 vCPUs (Intel Xeon).", "r²SCAN DFPT electron–phonon coupling with its ground state, Boltzmann resistivity and Eliashberg equations (12 atoms, 6×6×6 k-mesh, 2×2×2 q-mesh, 16×16×16 fine k- and q-mesh): 17 min on 60 vCPUs (Intel Xeon).", "Together these used 17 vCPU-hours."]}}